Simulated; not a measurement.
{"formula": "Nb2V4C3P3", "space_group": "C2/c", "property": "plasma frequency and Fermi velocity", "method": {"name": "r²SCAN", "program": "The DFT code and BoltzTraP2 26.3.1", "known_error": "In our tests on 28 metals, its plasma frequencies missed the measured ones by 13% in the median and were mostly too high, most of all in the magnets Fe and FeSn, at 1.7 and 2.6 times the measured."}, "notes": ["BoltzTraP2 interpolated the bands from 4183 irreducible k-points. The sums over the Fermi surface are at 300 K, without spin–orbit coupling. The plasma frequency is Drude's, unscreened. All electrons are taken to have one mean free path λ, which isn't calculated. Correlations that make electrons heavier are left out."], "structure": {"cell": {"a": 9.454, "b": 5.456, "c": 11.548, "beta": 105.78}, "sites": [["Nb", "8f", 0.0496, 0.0835, 0.8969], ["V", "8f", 0.1156, 0.4193, 0.0961], ["V", "8f", 0.2168, 0.4152, 0.4038], ["C", "4c", 0.25, 0.25, 0], ["C", "8f", 0.0858, 0.2579, 0.5], ["P", "4e", 0, 0.5617, 0.25], ["P", "8f", 0.1777, 0.0945, 0.2502]], "relaxed_in": "r²SCAN", "starting_structure": "a calculated one from the Open Quantum Materials Database"}, "values": {"plasma_frequency_eV": 3.48, "rms_fermi_velocity_1e5_m_per_s": 3.64, "resistivity_times_mean_free_path_1e-16_ohm_m2": 15.6, "lowest_plasma_frequency_eV": 3.34, "highest_plasma_frequency_eV": 3.68, "resistivity_times_mean_free_path_along_best_axis_1e-16_ohm_m2": 14.6, "resistivity_times_mean_free_path_along_worst_axis_1e-16_ohm_m2": 16.1}, "ground_state": {"method": "r²SCAN", "program": "dft", "energy_above_hull_meV_per_atom": 48, "magnetic_order": "none"}, "notes_on_the_results": {"notes": ["The plasma frequency is 3.68 eV along c, 3.40 normal to the bc plane and 3.34 along b, with a root mean square of 3.48. On their own k-mesh, these sums have 0.42 states per eV and atom at the Fermi level.", "The resistivity times λ is 14.6 × 10⁻¹⁶ Ω m² at 14° from c and 16.1 across that direction, with a harmonic mean of 15.6."]}, "run_times": {"this_property": ["r²SCAN single point with band energies, 13 runs (24 atoms, 147 k-points): from 33 s (bands at 82 k-points) to 1.9 min (bands at 757 k-points) on 16 vCPUs, summing to 15 min.", "BoltzTraP2, band interpolation and Boltzmann transport, 4 runs (24 atoms, 9 bands): from 4 s (540 irreducible k-points) to 13 s (1,514 irreducible k-points) on 4 vCPUs (AMD EPYC), summing to 27 s.", "BoltzTraP2, band interpolation and Boltzmann transport (24 atoms, 9 bands, 4,183 irreducible k-points): 39 s on 32 vCPUs (Intel Xeon).", "Together these used 4.3 vCPU-hours."]}}